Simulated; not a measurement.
{"formula": "ZrNi2", "space_group": "Fd-3m", "property": "surface energy and work function", "of": {"face": "(1 0 0)", "termination": "half a plane of Zr, with 2 Ni at 0.86 Å beneath it as cut"}, "method": {"name": "r²SCAN on a slab", "program": "dft", "known_error": "In our r²SCAN tests, work functions were 0.2 eV too low on average and up to 0.7 (37 faces of 16 crystals), and five elements' mean surface energies within 21% of measurement; compounds' are untested."}, "notes": ["The slab has no spin, so any moment that Ni would take up at the face is left out.", "The surface stress is rough: in our test on one face of a metal, it went from 0.8 to 1.9 N/m with the mesh and the thickness.", "The cut leaves half of one plane on each side, and a face that ends in a whole plane can have very different values.", "The cut breaks 41.8 Zr–Ni (2.87 Å), 16.7 Ni–Ni (2.44 Å) and 8.4 Zr–Zr (2.99 Å) bonds per nm², for the two new faces together.", "The slab is bare and stoichiometric. A learned potential (PET-OMat) chose its cut and starting positions, from which r²SCAN relaxed it. A reconstruction may have been missed, and no other thickness was tried.", "The remaining notes are on the crystal's structure and ground state.", "A real form can lie above another if it is made at high pressure or temperature. DFT can also misrank two forms, as r²SCAN puts rutile above anatase, and hcp Co above bcc."], "structure": {"origin_choice": 2, "cell": {"a": 6.913}, "sites": [["Zr", "8a", 0.125, 0.125, 0.125], ["Ni", "16d", 0.5, 0.5, 0.5]], "relaxed_in": "r²SCAN", "starting_structure": "a calculated one from the Materials Project", "slab": {"atoms": 48, "thickness_A": 13.8, "surface_cell": {"a": 6.91, "b": 6.91, "gamma": 90.0}}}, "values": {"surface_energy_J_per_m2": 2.05, "work_function_eV": 3.89, "tensile_surface_stress_averaged_over_directions_N_per_m": 2.0, "outer_atoms_move_out_from_slab_middle_A": {"Zr": -0.39}}, "ground_state": {"method": "r²SCAN", "program": "dft", "energy_above_hull_meV_per_atom": 56, "magnetic_order": "none"}, "notes_on_the_results": {"notes": ["The remaining notes are on the crystal's structure and ground state.", "Another structure of this formula, one from Alexandria in space group Cmcm, lies 40 meV per atom below the crystal."]}, "run_times": {"this_property": ["The learned potential PET-OMat, first guess at the structure, which DFT may not use (6 atoms): 11 s on 4 vCPUs (AMD EPYC).", "The learned potential PET-OMat, screening and relaxations of candidate slabs, 3 runs (at most 112 atoms): from 36 s (1 face) to 3.2 min (7 faces) on 16 vCPUs, summing to 4.7 min.", "r²SCAN relaxation in a fixed cell, 6 runs (cell with vacuum): from 31 s (24 atoms, 64 k-points, 5 steps) to 3.5 min (48 atoms, 40 k-points, 5 steps) on 16 vCPUs (AMD EPYC), summing to 9.9 min.", "r²SCAN single point, 9 runs: from 26 s (12 atoms, 1,216 k-points) to 3.2 min (60 atoms, 48 k-points, cell with vacuum) on 16 vCPUs (AMD EPYC), summing to 13 min.", "r²SCAN single point, 2 runs (6 atoms): 54 s (2,448 k-points) and 85 s (2,592 k-points) on 4 vCPUs (AMD EPYC).", "Together these used 7.4 vCPU-hours.", "These runs were for 6 cuts of its faces together."]}}